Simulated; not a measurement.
{"step": "Ir(cyclo[CCH2CH2CHCHCH2CH2CH])* → Ir* + cyclo[CCH2CH2CHCHCH2CH2CH]*", "covered_by": "N*, 4 in the cell, or 3.9 a nm²", "face": "Ir(111)", "about": "Part of a network of reactions for the thermal atomic layer deposition of Ir on itself. The slab was cut from the crystal at rev-vdW-DF2's lattice (a = 3.859 Å), and is 11.1 Å thick, with its lowest 67% of atoms held. In rev-vdW-DF2's tests of this slab with Cl, CO and an adatom, a finer k-mesh than the energies' moved an energy of adsorption by up to 0.02 eV (1.0%), a wider cell (where the site was the same) by 0.05 eV (2.3%), and more held layers by 0.06 eV (2.9%), where the percentages are of those energies' mean size.", "method": "Plane-wave PAW DFT in our DFT code. rev-vdW-DF2 made the structures and vibrations, from starts that learned potentials proposed, and r²SCAN+rVV10, optB88-vdW and RPBE are single points on those structures. optB88-vdW is close kin to rev-vdW-DF2, so their agreement shows little. RPBE has no dispersion, so it binds large fragments too weakly, to the slab and to each other. A star marks what is adsorbed. Energies are electronic, with no zero-point energy unless they say so. PET-MAD ran with D3 dispersion. The slab is Ir96, with its lowest 64 atoms held, in a cell of 1.03 nm² by 30 Å, with a dipole correction. Its k-mesh is 2×2 shifted for structures and 3×3 shifted for energies, which are extrapolated from a Gaussian smearing of 0.2 eV. Each energy had a search for lower electronic states. rev-vdW-DF2's also tested for a magnet, and the other methods have spin only where it found one. In a bond or a structure the slab's atoms are marked (s) and the layer's (l), and z is from the slab's highest atom under the layer alone. Atoms count as bonded within 1.22 times the sum of their covalent radii plus 0.1 Å, and hollows of different stacking aren't told apart. Wavenumbers are with the slab held still, so by the reduced mass the stretch of a bond to one of its atoms is too low, by up to about half where that atom is much the lighter. The layer is held still too, so the stretch of a heavy atom's bond to one of its light atoms can be several times too low. The layer's copies are spectators, and whatever the equation names is added to them. Every structure has that same count, which stay whole on the slab but are arranged anew, and its energy is taken against the layer alone, as its own search arranged it, which needn't be the lowest way. What is added can squeeze the spectators into the rest of a small cell, which can cost more than on a wide face at this coverage. Only a metal atom that is added, bare or in a complex, may bond to spectators, and not if one of its ligands is their like. Any other bond to one counts as another species, and so as another step. Whether such a layer would form, or last at a process's temperature, isn't tested here. Each reactant and product is at its lowest found, in a cell of its own with the whole layer.", "the_layer_alone_in_rev-vdW-DF2": {"copies_by_their_bonds": {"N to 3 Ir": 4}}, "search": "The learned potential PET-MAD began 32 scans, tried tops in 128 further arrangements of the spectators, and refined the lowest. DFT tried 1 of its lowest paths, and a lower one may exist. Moves between sites, of the spectators too, are taken to be faster than the step.", "known_errors": ["Against 15 barriers of small molecules on Ru, Rh, Ir and NiAl, derived from measurements (three are those of functionals that match molecular beams, one of them RPBE), the mean absolute error was 0.41 eV (46% of the mean size) in rev-vdW-DF2, 0.50 (55%) in r²SCAN+rVV10, 0.35 (39%) in optB88-vdW and 0.16 (18%) in RPBE. On average rev-vdW-DF2 put the 7 from the gas 0.56 eV (77%) too low, the 5 splittings on the surface 0.29 eV (31%) too low and the 3 recombinations 0.28 eV (22%) too high. In rev-vdW-DF2, 29 differences between them of over 0.2 eV (0.87 on average) were 58% off, and 86% had the right sign. So rev-vdW-DF2 missed our pass mark (0.2 eV and 25%, with differences under 50% off and 85% right in sign). RPBE met it. Trends between faces are barely tested. No measured case had a halogen, a precursor or a large ligand, or was on Mo or a silicide.", "In all 26 whole reactions that were checked against tabulated enthalpies (of metal halides, carbonyls and RuO₄), all four methods put the way from the gaseous precursor to the film too far uphill, by a mean 1.6 to 1.9 eV a molecule (47% to 57% of the mean size). Their spread doesn't show this error, and how it's shared among the steps is unknown.", "That check is of clean faces. Among spectators only two values were checked, water's binding among O on Ru and CO's barrier to burning among O on Rh (with 0.44 of a layer, against the measured 0.5), and the mean absolute error was 0.18 eV (20% of the mean size) in rev-vdW-DF2, 0.33 (37%) in r²SCAN+rVV10, 0.18 (21%) in optB88-vdW and 0.27 (30%) in RPBE. These are too few for a pass.", "A lower arrangement may exist. A fragment that is no step's reactant has seldom had such a start.", "Of 161 random states and tops on covered faces, a search twice as long from another seed found one lower by over 0.1 eV for 29 (18%), by 1.12 eV at most, and only a higher one for 25. It found one for 1 of the 2 that had none.", "In 14 random cases with no spin in the narrower cells, VASP's r²SCAN+rVV10 gave the saddles' heights over their two ends within 0.008 eV of this program's on average (1.0% of their mean size), and 0.04 eV at worst."], "outcome": "The top is a saddle that was converged on DFT's forces, with a negative curvature along its mode. DFT relaxations from its two sides gave the structures before and after it. Those could stop at 0.05 eV/Å, so either may be a shelf and no true minimum. It's the highest point of a path of several stages, not all of which DFT followed. The saddle's mode hardly changes the reacting Ir–C distance, so it's mainly another motion, such as a turn, a slide or an approach to the slab.", "top_above_the_reactants_eV": {"covered": {"rev-vdW-DF2": 2.99, "r²SCAN+rVV10": 3.18, "optB88-vdW": 2.89, "RPBE": 3.3, "range": "0.41 eV, 13% of their mean size (0.29 eV without RPBE)"}, "clean": {"rev-vdW-DF2": 1.83, "r²SCAN+rVV10": 1.95, "optB88-vdW": 1.72, "RPBE": 1.99}}, "top_above_the_products_eV": {"covered": {"rev-vdW-DF2": 1.47, "r²SCAN+rVV10": 1.51, "optB88-vdW": 1.42, "RPBE": 1.55, "range": "0.13 eV, 9% of their mean size (0.09 eV without RPBE)"}, "clean": {"rev-vdW-DF2": 0.69, "r²SCAN+rVV10": 0.75, "optB88-vdW": 0.57, "RPBE": 0.45}}, "reaction_energy_eV": {"covered": {"rev-vdW-DF2": 1.52, "r²SCAN+rVV10": 1.67, "optB88-vdW": 1.47, "RPBE": 1.75, "range": "0.28 eV, 17% of their mean size (0.20 eV without RPBE)", "signs": "agree"}, "clean": {"rev-vdW-DF2": 1.13, "r²SCAN+rVV10": 1.2, "optB88-vdW": 1.15, "RPBE": 1.54}}, "rates": {"about": "By transition-state theory, at kT/h over the highest in free energy of the top and the two sides, with no tunnelling, diffusion or count of equivalent paths. Where two fragments meet, a constant is per site, and is to be multiplied by both coverages. The adsorbate's atoms vibrate harmonically on a rigid slab, with imaginary modes and those under 50 cm⁻¹ raised to that, which understates the entropy of what is loosely bound. They leave out the layer's own vibrations and the entropy of its arrangements.", "°C": [200, 300, 400], "forward": {"rev-vdW-DF2_zero_point_change_to_the_top_eV": -0.06, "rev-vdW-DF2_prefactor_over_the_top_at_300_°C_per_s": "2.2e+13", "log10_rate_constant_per_s": {"rev-vdW-DF2": [-18.0, -12.4, -8.6], "r²SCAN+rVV10": [-20.0, -14.1, -10.0], "optB88-vdW": [-16.9, -11.5, -7.8], "RPBE": [-21.2, -15.2, -10.9], "range": [4.3, 3.7, 3.1], "range_without_RPBE": [3.1, 2.6, 2.2]}}, "backward": {"rev-vdW-DF2_zero_point_change_to_the_top_eV": -0.02, "rev-vdW-DF2_prefactor_over_the_top_at_300_°C_per_s": "4.5e+13", "log10_rate_constant_per_s": {"rev-vdW-DF2": [-1.9, 0.9, 2.9], "r²SCAN+rVV10": [-2.2, 0.6, 2.6], "optB88-vdW": [-1.3, 1.4, 3.2], "RPBE": [-2.6, 0.3, 2.3], "range": [1.3, 1.1, 0.9], "range_without_RPBE": [0.9, 0.8, 0.6]}}}, "in_rev-vdW-DF2": {"apart": {"Ir(cyclo[CCH2CH2CHCHCH2CH2CH])*": "Ir to 3 Ir; C to 1 Ir (×2)", "Ir*": "Ir to 3 Ir; Ir to a spectator's N", "cyclo[CCH2CH2CHCHCH2CH2CH]*": "C to 2 Ir; C to 1 Ir (×3)"}, "along_the_path": {"before": {"eV_against_the_top_on_the_structures_mesh": -1.01, "parting_Ir1–C11_Å": 2.12, "bonded": "Ir to 3 Ir; C to 2 Ir; C to 1 Ir"}, "top": {"eV_against_the_top_on_the_structures_mesh": 0.0, "parting_Ir1–C11_Å": 3.22, "bonded": "Ir to 3 Ir; C to 2 Ir; C to 1 Ir"}, "after": {"eV_against_the_top_on_the_structures_mesh": -0.36, "parting_Ir1–C11_Å": 3.27, "bonded": "Ir to 3 Ir; C to 2 Ir; C to 1 Ir (×3)"}}, "at_the_top": {"bonds_to_the_slab_Å": {"Ir1–Ir(s)": [2.45, 2.5, 2.57], "C2–Ir(s)": [2.05, 2.1], "C3–Ir(s)": [2.15]}, "own_bonds_Å": {"C2–C3": 1.48, "C3–C5": 1.52, "C5–C8": 1.54, "C8–C11": 1.51, "C11–C13": 1.37, "C13–C15": 1.49, "C2–C18": 1.52, "C15–C18": 1.54}, "bader_charge_e": 0.02, "bader_charges_e": {"Ir1": -0.04, "C2": -0.18, "C3": -0.09, "C5": 0.05, "C8": 0.04, "C11": -0.07, "C13": -0.04, "C15": 0.04, "C18": 0.05}, "work_function_eV": {"the_layer_alone": 5.93, "with_it": 4.19}, "wavenumbers_cm-1": "89i 67 73 85 115 130 162 185 205 228 268 297 351 411 474 497 563 645 680 734 772 801 821 860 886 923 945 966 996 1001 1033 1096 1119 1157 1162 1191 1201 1216 1241 1265 1280 1295 1328 1333 1361 1408 1416 1449 1534 2577 2876 2888 2913 2920 2935 2962 2971 2998 3031 3095", "to_the_nearest_spectators_Å": ["H14–N(l) 2.38", "C2–N(l) 2.69", "H6–N(l) 2.95"], "structure_Å": "Ir1 0.00 0.00 1.88; C2 4.51 -2.54 1.78; C3 3.23 -3.24 2.06; H4 3.43 -4.32 2.24; C5 2.40 -2.78 3.25; H6 1.43 -3.30 3.22; H7 2.92 -3.18 4.14; C8 2.16 -1.28 3.48; H9 2.12 -1.09 4.56; H10 1.09 -1.07 3.15; C11 3.05 -0.24 2.85; H12 2.55 0.65 2.48; C13 4.40 -0.14 3.07; H14 4.90 0.79 2.78; C15 5.16 -1.18 3.82; H16 6.08 -0.75 4.26; H17 4.55 -1.56 4.66; C18 5.54 -2.34 2.88; H19 5.66 -3.30 3.42; H20 6.52 -2.11 2.43; Ir(s) -1.52 -0.96 0.04; Ir(s) -0.14 1.47 -0.08; Ir(s) 1.23 -0.94 -0.09; Ir(s) 5.32 -3.29 0.05; Ir(s) 4.00 -0.99 0.46; Ir(s) 2.56 -3.24 0.01; N(l) 3.92 2.16 1.11; N(l) 5.32 -5.02 1.12; N(l) -0.06 -4.78 1.15"}}, "run_times": ["a search for a fragment's layers with the learned potential PET-MAD (116 atoms): 1,474 s on 16 vCPUs (AMD EPYC).", "anneals by molecular dynamics, and relaxations with a learned potential, and not DFT (100 atoms): 90 s on one shared H100.", "relaxations with a learned potential, and not DFT (100 atoms): 1 s on one shared H100.", "rev-vdW-DF2 relaxation of a slab in our DFT code, 5 runs (100 atoms): 60 to 148 s each on 16 vCPUs (AMD EPYC).", "rev-vdW-DF2 single point on a slab in our DFT code, with a search for lower electronic states, 4 runs (100 to 120 atoms): 46 to 548 s each on 16 vCPUs (AMD EPYC).", "a search for a fragment's poses with the learned potential PET-MAD (116 atoms): 999 s on 16 vCPUs (AMD EPYC).", "a search for a step's saddles with the learned potential PET-MAD, 2 runs (116 to 120 atoms): 2,677 to 2,913 s each on 16 vCPUs (AMD EPYC, Intel Xeon).", "a search for a fragment's poses among spectators with the learned potential PET-MAD (120 atoms): 508 s on 16 vCPUs (Intel Xeon).", "rev-vdW-DF2 search for a saddle and its ends in our DFT code, with the learned potential PET-MAD choosing the steps (120 atoms): 1,064 s on 16 vCPUs (AMD EPYC).", "r²SCAN+rVV10 single point on a slab in our DFT code, with a search for lower electronic states, 2 runs (100 to 120 atoms): 398 to 401 s each on 16 vCPUs (AMD EPYC, Intel Xeon).", "optB88-vdW single point on a slab in our DFT code, with a search for lower electronic states, 2 runs (100 to 120 atoms): 189 to 199 s each on 16 vCPUs (Intel Xeon).", "RPBE single point on a slab in our DFT code, with a search for lower electronic states, 2 runs (100 to 120 atoms): 99 to 135 s each on 16 vCPUs (AMD EPYC, Intel Xeon).", "rev-vdW-DF2 force constants of an adsorbate by finite differences in our DFT code, 4 runs (120 atoms): 896 to 1,225 s each on 16 vCPUs (AMD EPYC)."]}